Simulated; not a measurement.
{"formula": "La2AgPdO6", "space_group": "P-1", "property": "magnetic ordering temperature, exchange couplings and magnons", "method": {"name": "r²SCAN fit to collinear orders' energies, with a classical Monte Carlo", "program": "The DFT code and UppASD 6.0.2", "known_error": "Our tests had too few crystals with such spins to give its error."}, "notes": ["These values belong to the calculated collinear order, which may well not be the real one, and another order would have others.", "The couplings are from the energies of collinear orders, with the relaxed crystal held. 23 runs were made, in cells of up to 80 atoms. The k-meshes have 24 to 36 points.", "The Curie–Weiss temperature is much rougher than an ordering temperature, and can have the wrong sign where couplings compete.", "A coupling's neighbours are the number of such pairs that an atom of its first site has, on average.", "With the same couplings, quantum spins S would have mean-field and Curie–Weiss temperatures (S + 1)/S times as large as these classical ones.", "An element's sites are numbered as they come in the structure.", "The remaining notes are on the crystal's structure and ground state.", "r²SCAN can choose the wrong magnetic order, or give one to a crystal that really has none."], "caution": "The crystal's structure or ground state is in some doubt; see the notes after the results.", "values": {"curie_temperature_K": 37, "mean_field_temperature_K": 50, "curie_weiss_temperature_K": 50, "model_keeps_the_order": true, "magnon_bandwidth_meV": 42, "spin_wave_stiffness_meV_Å2": 110, "exchange_stiffness_pJ_per_m": 0.33, "mean_spins_with_what_they_induce_μB": {"Ag1": 1.0, "Ag2": 1.0}, "chief_couplings": [{"pair": "Ag1–Ag2", "distance_Å": 5.57, "neighbours": 2, "J_meV": 0.93}, {"pair": "Ag1–Ag2", "distance_Å": 5.62, "neighbours": 2, "J_meV": 2.12}, {"pair": "Ag1–Ag2", "distance_Å": 5.81, "neighbours": 2, "J_meV": 0.28}, {"pair": "Ag1–Ag2", "distance_Å": 5.83, "neighbours": 2, "J_meV": 0.16}, {"pair": "Ag1–Ag1", "distance_Å": 5.66, "neighbours": 2, "J_meV": 0.23}, {"pair": "Ag1–Ag1", "distance_Å": 6.13, "neighbours": 2, "J_meV": 0.36}, {"pair": "Ag1–Ag1", "distance_Å": 7.8, "neighbours": 2, "J_meV": 1.34}, {"pair": "Ag1–Ag1", "distance_Å": 8.03, "neighbours": 2, "J_meV": 0.9}, {"pair": "Ag2–Ag2", "distance_Å": 5.66, "neighbours": 2, "J_meV": 0.5}, {"pair": "Ag2–Ag2", "distance_Å": 6.13, "neighbours": 2, "J_meV": -0.18}, {"pair": "Ag2–Ag2", "distance_Å": 7.8, "neighbours": 2, "J_meV": 1.76}, {"pair": "Ag2–Ag2", "distance_Å": 8.03, "neighbours": 2, "J_meV": 1.22}, {"pair": "Ag2–Ag2", "distance_Å": 8.64, "neighbours": 2, "J_meV": -0.19}]}, "structure": {"cell": {"a": 5.66, "b": 6.126, "c": 7.798, "alpha": 90.19, "beta": 90.59, "gamma": 94.18}, "sites": [["Ag", "1a", 0, 0, 0], ["Ag", "1h", 0.5, 0.5, 0.5], ["La", "2i", 0.0101, 0.4295, 0.2493], ["La", "2i", 0.4717, 0.9262, 0.2505], ["Pd", "1b", 0, 0, 0.5], ["Pd", "1e", 0.5, 0.5, 0], ["O", "2i", 0.1129, 0.9587, 0.7419], ["O", "2i", 0.1565, 0.7225, 0.4406], ["O", "2i", 0.2132, 0.6675, 0.0465], ["O", "2i", 0.3088, 0.1766, 0.4515], ["O", "2i", 0.3262, 0.2074, 0.0583], ["O", "2i", 0.3884, 0.451, 0.757]], "relaxed_in": "r²SCAN", "starting_structure": "a guess, made by putting other elements into another crystal's structure, and relaxing or resizing it with learned potentials"}, "ground_state": {"method": "r²SCAN", "program": "dft", "energy_above_hull_meV_per_atom": 14, "magnetic_order": "ferromagnetic"}, "notes_on_the_results": {"notes": ["They are fitted to E = −Σ J e·e over pairs of unit vectors, so a positive J favours parallel spins. There are 14 couplings, out to 8.6 Å, which take in those of longer bonds. Of the couplings, 1 is too small to tell from none, and taken as none. The fit misses the energies by 0.08 meV per spin, where those energies span 10 meV per spin. Divalent silver is like divalent copper, for which KCuF₃ came out over four times too warm, and it has hardly been tested here.", "All of one atom's couplings add up to: Ag1 +12.6, Ag2 +13.2 meV.", "In the model this order is stable against every small turn, so no spiral, canting or other order lies lower.", "The magnons are from linear spin-wave theory without anisotropy. Their stiffness is the geometric mean of three principal values that run from 19 to 320 meV Å².", "The remaining notes are on the crystal's structure and ground state.", "The crystal's relaxation began in space group P2_1/c with 20 atoms in the primitive cell, and didn't keep that symmetry.", "Without a U, the gap in r²SCAN of a compound with moments on an open d shell can be several times too narrow."]}, "run_times": {"this_property": ["r²SCAN single point, 23 runs (spin-polarised): from 22 s (40 atoms, 36 k-points) to 1.7 min (80 atoms, 24 k-points) on 16 vCPUs (AMD EPYC), summing to 24 min.", "UppASD, classical Heisenberg Monte Carlo temperature scan with the model's ground state and spin waves (4 spins and 34 couplings per cell, supercells of some thousands of spins): 20 s on 16 vCPUs (Intel Xeon).", "Together these used 6.4 vCPU-hours."]}}